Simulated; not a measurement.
{"property": "adsorption energy", "adsorbate": "Ta(OEt)5", "adsorbate_name": "pentaethoxotantalum", "adsorbate_formula": "C10H25O5Ta", "surface": "α-cristobalite SiO₂(101) with 4.9 single silanols per nm²", "series": ["Adsorption of compounds of Ta on α-cristobalite SiO₂(101) with 4.9 single silanols per nm², changing the ligands", "Adsorption of Ta(OEt)5 on the metals, nitrides and oxides that meet in selective deposition, changing the surface"], "definition": "The energy of the slab with one adsorbate, less those of the relaxed clean slab and the free adsorbate, so that a negative one means binding. It has no zero-point, thermal or spin–orbit term.", "method": "Plane-wave PAW DFT, with a dipole correction and Gaussian smearing of 0.01 eV, extrapolated to none. r²SCAN+rVV10 relaxed the slabs at a cutoff of 570 eV with the Γ point. rev-vdW-DF2, RPBE-D3, HSE06-D3 and ωB97M-V are self-consistent single points on those structures, at 510 eV (570 for ωB97M-V). D3 is the dftd3 library's, with zero damping for RPBE and Becke–Johnson damping for HSE06. The free adsorbate is in a box, at Γ, relaxed from a conformer that the learned potential OrbMol chose. The DFT code's cutoffs are the middle of a smooth edge, and its single points have its search for lower electronic states. The slab's runs have no spin, and that with the adsorbate was tested for a magnetic state.", "slab": "The slab was cut from the bulk crystal, with two sheets of tetrahedra. Its lowest layers are held at the bulk's places, and their cut bonds are capped with H. Its top was annealed with the learned potential PET-MAD-S 1.6, and r²SCAN+rVV10 then chose among several forms. Its cell has 64 O, 32 Si and 16 H, and one adsorbate on one side, which is 0.61 per nm².", "search": "The learned potential PET-MAD with D3 and another learned potential proposed poses from 240 starts and 48 further moves. DFT took a few steps in 10 trials, and went on to relax 4. The search was for the whole molecule, and didn't look for its reactions, whose products may lie much lower. Starts were put in contact, so a barrier may lie between the gas and a structure here.", "known_errors": "Against 14 measured energies of small molecules on hydroxylated silica, r²SCAN+rVV10 failed our check. It missed them by 0.51 eV on average (95% of their mean), mostly binding too strongly, and changes between like cases by 0.30 eV (326%). The other methods' errors in the energies were 83% in rev-vdW-DF2, 78% in RPBE-D3, 101% in HSE06-D3 and 93% in ωB97M-V. All but one of those cases set a powder against the best site of a small patch of glass, which has deep hollows and strained Si. They leave out additions across a Si–O bond, by a rule made after the first results. On quartz, the one crystal, r²SCAN+rVV10's error was 5%. None of those adsorbates had Ta. In 76 adsorptions of molecules on silicon and, less often, its oxide and nitride, mostly weak ones, the mean differences from our values corrected to CCSD(T) were 8% (0.05 eV) for r²SCAN+rVV10, 10% for rev-vdW-DF2, 12% for ωB97M-V, 15% for RPBE-D3 and 17% for HSE06-D3. In 70 random cases, two searches that were at least as thorough as this one differed by over 0.05 eV in five (by up to 1.2 eV, or about 50%), and in a sixth only one of them found a minimum with the molecule whole. So a lower structure is missed in a few per cent or more. In 25 cases, 1.3 to 2 times the area moved the energy by 0.02 eV on average (1%), and 0.19 at most. In 27 cases on nine crystalline faces, a slab half as thick again moved it by 0.01 eV on average (1%) and 0.08 at most, but on rutile TiO₂(110) the thickness moved it by up to 0.3 eV (12%).", "notes": ["The energies count from a single molecule, but its vapour can be largely dimers or larger clusters, from which it would bind less strongly."], "adsorption_energy_eV": {"r²SCAN+rVV10": -1.61, "rev-vdW-DF2": -1.43, "RPBE-D3": -1.27, "HSE06-D3": -1.61, "ωB97M-V": -1.6}, "agreement": "The 5 functionals agree on the sign. They span 0.34 eV, or 21% of r²SCAN+rVV10's value.", "log10_of_the_desorption_rate_per_s": {"about": "Only an estimate, which takes the binding energy for the barrier. Its prefactor of 1e16 per second is assumed, and could be off by two or three powers of ten. Each 0.1 eV of error in the energy is about another, and r²SCAN+rVV10 mostly binds too strongly, so the true rate is probably higher, and may lie outside the range. A reaction may come first.", "150 °C": {"r²SCAN+rVV10": -3, "range_over_the_functionals": [-3, 1]}, "300 °C": {"r²SCAN+rVV10": 2, "range_over_the_functionals": [2, 5]}}, "in_r²SCAN+rVV10": {"geometry": {"about": "A bond here is a distance within 0.4 Å of the sum of two covalent radii, or 0.3 Å with H.", "binding": "Its Ta is bonded to 1 O of the surface. It accepts 2 hydrogen bonds.", "bonds_to_the_surface": {"adsorbate Ta (which had bonds to 5 O) to surface O (which had bonds to 1 H and 1 Si)": {"ang": [2.29], "bond_index_ICOBI": [0.26]}}, "hydrogen_bonds_ang": [{"surface O–H···O": 1.47}, {"surface O–H···O": 1.61}], "height_of_its_lowest_C_over_the_outermost_O_ang": 1.47, "its_most_changed_bonds_free_and_adsorbed_ang": {"Ta–O": [[1.908, 2.051], [1.92, 1.983], [1.917, 1.877], [1.924, 1.89]], "C–O": [[1.402, 1.426], [1.416, 1.429], [1.402, 1.411], [1.417, 1.41]]}, "largest_move_in_the_slab_but_for_H_ang": {"O": 0.48}, "shortest_distance_to_its_periodic_images_ang": 3.87}, "parts_of_the_energy_eV": {"straining_the_slab": 0.84, "straining_the_adsorbate": 0.78, "between_its_periodic_images_without_the_slab": -0.03, "joining_the_two_in_those_shapes": -3.2}, "rVV10's_term_within_the_whole_eV": -0.74, "bader_charges_e": {"net_on_the_adsorbate's_atoms": 0.08, "at_its_closest_bonds_before_and_after": {"adsorbate Ta (which had bonds to 5 O)": [2.96, 3.01], "surface O (which had bonds to 1 H and 1 Si)": [-1.45, -1.48]}}, "dipole_of_the_free_adsorbate_debye": 1.29, "shift_of_the_vacuum_level_on_adsorption_eV": -0.5, "other_relaxed_structures": [{"binding": "Its Ta is bonded to 1 O of the surface. It accepts 2 hydrogen bonds.", "closest_bonds": ["adsorbate Ta (which had bonds to 5 O) to surface O (which had bonds to 1 H and 1 Si), 2.33 Å"], "energy_from_the_same_zero_eV": -1.55}, {"binding": "No atom of it is within bonding distance of the surface. It accepts 2 hydrogen bonds.", "energy_from_the_same_zero_eV": -1.33}], "structure": {"about": "In Å, from the slab's nearest atom, with z along the outward normal.", "cell_ang": [[12.857, 0.0, 0.0], [-2.052, 12.692, 0.0], [0.0, 0.0, 32.0]], "adsorbate": ["Ta -0.54 2.56 1.60", "C -0.91 4.28 4.94", "C -0.22 2.97 4.61", "O -0.78 2.39 3.45", "H -0.48 4.72 5.85", "H -0.79 4.99 4.12", "H -1.98 4.12 5.11", "H 0.85 3.13 4.44", "H -0.34 2.26 5.43", "C 0.40 6.19 1.25", "C -1.00 5.68 0.95", "O -1.16 4.32 1.28", "H 1.14 5.65 0.65", "H 0.65 6.06 2.30", "H 0.46 7.25 1.00", "H -1.23 5.82 -0.11", "H -1.75 6.25 1.52", "C -4.26 0.43 1.26", "C -2.75 0.44 1.16", "O -2.26 1.77 1.00", "H -4.60 1.05 2.10", "H -4.74 0.79 0.35", "H -4.61 -0.60 1.43", "H -2.42 -0.17 0.31", "H -2.31 0.01 2.06", "C 3.68 3.01 2.02", "C 2.53 3.01 1.04", "O 1.29 3.06 1.72", "H 3.66 3.91 2.63", "H 3.63 2.14 2.68", "H 4.63 2.98 1.48", "H 2.59 3.87 0.37", "H 2.55 2.11 0.41", "C 1.11 -1.47 1.92", "C 1.15 0.03 2.09", "O 0.10 0.63 1.33", "H 1.89 -1.94 2.52", "H 0.15 -1.88 2.24", "H 1.27 -1.76 0.87", "H 2.11 0.42 1.76", "H 1.01 0.30 3.14"], "nearest_atoms_of_the_slab": ["H 0.00 0.00 0.00", "H -3.13 2.49 -0.15", "O -0.10 2.61 -0.65", "H -0.07 1.65 -0.90", "O -0.02 -0.06 -1.03", "O -1.31 4.41 -2.25", "O -3.66 2.90 -0.89", "H 3.49 -1.15 -0.40", "H -3.78 5.12 -0.43", "O 3.62 -0.20 -0.42", "O 1.27 4.61 -1.84", "O 2.41 1.31 -2.26", "O -3.00 0.70 -2.32", "O -4.05 6.05 -0.50", "O -2.48 7.85 -1.79", "O 1.81 9.14 -0.79", "Si 3.76 0.49 -1.88", "Si -3.83 2.10 -2.28", "O -4.12 -1.66 -1.80", "O -5.35 1.66 -2.59", "Si 0.04 3.57 -1.99", "O 0.67 -2.44 -2.20", "Si -3.72 6.81 -1.89", "Si -3.11 -0.84 -2.78", "O 3.79 4.88 -2.49", "H 2.73 9.18 -0.47", "O -1.64 -1.48 -2.65", "O 4.98 1.54 -1.83"]}}, "orbital_levels_from_the_vacuum_eV": {"about": "A thin slab's edges differ from a thick crystal's, and may be those of either face. An empty level within 1.2 eV of the vacuum is left out.", "r²SCAN+rVV10": {"clean_slab_over_the_whole_zone": {"highest_filled": -8.31, "lowest_empty": -1.59}, "free_adsorbate": {"highest_filled": -6.41}, "with_the_adsorbate_on_the_mesh": {"highest_filled": -6.24, "lowest_empty": -1.2, "shares_of_those_on_the_adsorbate": [0.98, 0.89]}}, "HSE06": {"clean_slab_over_the_whole_zone": {"highest_filled": -9.17, "lowest_empty": -1.4}, "free_adsorbate": {"highest_filled": -7.22}, "with_the_adsorbate_on_the_mesh": {"highest_filled": -7.04, "shares_of_those_on_the_adsorbate": [0.98]}}}, "runs_below": "They are those on the slab with its adsorbate, and any that ran out of memory. The references' had like inputs, and are left out with their warnings. The first steps were stopped after six on purpose, which the DFT code can call a failure.", "run_times": ["relaxations with a learned potential, and not DFT (153 atoms): 59 s on one shared H100.", "search for poses with the learned potential PET-MAD-S 1.6.0 and D3 (153 atoms): 1,950 s on 16 vCPUs (Intel Xeon).", "r²SCAN+rVV10 first steps from several poses in the DFT code, 3 runs (153 atoms): 286 to 667 s each on 8 vCPUs (AMD EPYC).", "r²SCAN+rVV10 relaxation, 4 runs (153 atoms): 295 to 577 s each on 8 vCPUs (AMD EPYC).", "run in the DFT code that needed more memory, 4 runs: 39 to 154 s each on 8 vCPUs (AMD EPYC).", "r²SCAN+rVV10 single point, 3 runs (153 atoms): 163 to 245 s each on 16 vCPUs (AMD EPYC).", "rev-vdW-DF2 and RPBE single points (153 atoms): 89 s on 8 vCPUs (AMD EPYC).", "HSE06 single point (153 atoms): 15 s on one H200.", "ωB97M-V single point (153 atoms): 26 s on one H200."]}